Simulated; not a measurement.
{"formula": "La3Se4", "space_group": "I-43d", "property": "sound speeds, the Debye temperature, and rough estimates of the thermal conductivity", "method": {"name": "Christoffel's equation for sound, starting from the crystal as relaxed in revPBE", "program": "dft", "run_in": "revPBE", "by_quantity": ["Debye temperature, longitudinal speed of sound, transverse speed of sound: revPBE, from the elastic constants"], "in_general": "The elastic constants, from strained cells in the ground state's own method, give the speeds and the Debye temperature. Cahill's model gives the conductivity of a glass, and Slack's formula a rough one for the crystal, with no scattering calculated and the anharmonicity guessed from Poisson's ratio. In our test on 51 measured crystals, with r²SCAN's elastic constants, Slack's was typically off by a factor of 2.6, either way. The ground state's own program gives the stresses. Our own scripts fit the elastic constants to them, and apply the published formulas."}, "caution": "Some of these results are doubtful; see the notes after them.", "values": {"longitudinal_sound_speed_of_a_polycrystal_in_km/s": 3.64, "shear_sound_speed_of_a_polycrystal_in_km/s": 1.74, "Debye_mean_of_the_sound_speeds_in_km/s": 1.95, "highest_sound_speed_in_any_direction_in_km/s": 3.66, "lowest_sound_speed_in_any_direction_in_km/s": 1.68, "acoustic_impedance_of_a_polycrystal_in_MRayl": 23.0, "Debye_temperature_from_the_elastic_constants_in_K": 193, "least_lattice_thermal_conductivity_at_300_K_by_Cahill's_model_in_W/(m_K)": 0.42, "lattice_thermal_conductivity_at_300_K_by_Slack's_formula_in_W/(m_K)": null}, "structure": {"cell": {"a": 9.165}, "sites": [["La", "12a", 0.375, 0, 0.25], ["Se", "16c", 0.0746, 0.0746, 0.0746]], "relaxed_in": "revPBE", "starting_structure": "a measured one from the Crystallography Open Database"}, "notes_on_the_results": {"notes": ["Sound, from the elastic constants by the DFT code's revPBE: in a polycrystal 3.64 km/s lengthwise and 1.74 in shear, from a bulk modulus of 58.2 GPa, a shear modulus of 19.1 GPa and a density of 6.32 g/cm³. Its acoustic impedance is 23.0 MRayl.", "The three waves' speeds in km/s are 3.60, 1.78 and 1.78 along a. Over all directions they range from 1.68 to 3.66.", "Debye temperature: 193 K, from a mean speed of 1.95 km/s, which is over the single crystal's directions and weights the slowest waves most.", "Cahill's model gives 0.42 W/(m K) at 300 K for the conductivity that its lattice would have as a glass, which is roughly the least that it could have.", "In revPBE it is a metal, whose electrons carry and scatter heat, so Slack's estimate is left out.", "A strain moves atoms by up to 0.10 Å, so a constant may depend on the strain's size."]}, "run_times": {"this_calculation": ["revPBE relaxation in a fixed cell for the elastic constants, 3 runs (14 atoms, 9×9×9 k-mesh): from 8 s (1 step) to 5.8 min (5 steps) on 16 vCPUs, summing to 9.4 min.", "revPBE single point for the elastic constants (14 atoms, 9×9×9 k-mesh): 45 s on 4 vCPUs (Intel Xeon).", "Together these used 2.6 vCPU-hours."]}}